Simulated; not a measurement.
{"formula": "BaYFe4O7", "space_group": "C2", "property": "effective masses", "method": {"name": "r²SCAN+U without spin–orbit coupling or phonons, as the bare bands' conductivity masses, averaged over each edge's carriers at 300 K", "program": "The DFT code and BoltzTraP2 26.3.1"}, "notes": ["A carrier's mass is the harmonic mean over directions.", "The distance to the next band is the least at one k-point, among the states within 0.1 eV of the edge.", "The moments are held in their order, which a real crystal may have lost at 300 K. Another order, even of nearly the same energy, can halve or double a heavy mass.", "Values are capped at 50 mₑ. A heavier mass is only rough, and the interpolation's noise can make it far too light.", "These masses can depend strongly on the U, and with the same U two codes differed by a quarter in one of our tests. Real carriers in such a crystal may hop as small polarons, which are left out.", "The remaining notes are on the crystal's structure and ground state.", "In our tests on oxides, the gap in r²SCAN with a U missed measured ones by 0.5 eV on average, and was about as often too wide as too narrow.", "r²SCAN+U can choose the wrong magnetic order, or give one to a crystal that really has none.", "With a U, an order of the d orbitals can distort a crystal far more than it really does."], "caution": "Some of these results are doubtful; see the notes after them.", "structure": {"cell": {"a": 8.54, "b": 9.407, "c": 6.028, "beta": 132.32}, "sites": [["Ba", "2a", 0, 0, 0], ["Y", "2b", 0, 0.2525, 0.5], ["Fe", "4c", 0.0235, 0.6464, 0.7466], ["Fe", "4c", 0.2449, 0.3888, 0.2599], ["O", "2a", 0, 0.5218, 0], ["O", "2b", 0, 0.0151, 0.5], ["O", "2b", 0, 0.4977, 0.5], ["O", "4c", 0.1965, 0.7781, 0.4074], ["O", "4c", 0.2011, 0.2292, 0.0033]], "relaxed_in": "r²SCAN+U (U = 2.5 eV on Fe)", "starting_structure": "a calculated one from the Materials Project"}, "values": {"electron_mass_mₑ": 38, "electron_masses_by_direction_mₑ": {"at 13° from c": 22, "at 13° from the normal to the bc plane": 32, "along b": "over 50"}, "electron_density_of_states_mass_mₑ": 20, "effective_density_of_conduction_states_at_300_K_per_cm3": 2.3e+21, "distance_to_the_next_conduction_band_of_its_spin_eV": 0.51, "hole_mass_mₑ": 8.4, "hole_masses_by_direction_mₑ": {"along b": 5.3, "at 2° from the normal to the ab plane": 6.6, "at 2° from a": "over 50"}, "hole_density_of_states_mass_mₑ": 7.3, "effective_density_of_valence_states_at_300_K_per_cm3": 4.9e+20, "distance_to_the_next_valence_band_of_its_spin_eV": 0.13}, "ground_state": {"method": "r²SCAN+U", "program": "dft", "energy_above_hull_meV_per_atom": 48, "magnetic_order": "antiferromagnetic"}, "notes_on_the_results": {"notes": ["Electrons: 22.4 mₑ at 13° from c, 32.5 at 13° from the normal to the bc plane and 350 along b, with a harmonic mean of 38.4. Their density-of-states mass, with all bands and valleys, is 20.3 mₑ. At the edge's own wavevector, the next band of its spin lies 0.67 eV higher. Among the states within 0.1 eV of the edge, that vertical distance falls to about 0.51 eV.", "Holes: 5.32 mₑ along b, 6.63 at 2° from the normal to the ab plane and 62 at 2° from a, with a harmonic mean of 8.45. Their density-of-states mass, with all bands and valleys, is 7.29 mₑ. At the edge's own wavevector, the next band of its spin lies 0.32 eV lower. Among the states within 0.1 eV of the edge, that vertical distance falls to about 0.13 eV.", "The magnetic cell is twice as large as the crystal's primitive cell. That folds the bands, so the next band can be the same one, brought from another wavevector.", "The remaining notes are on the crystal's structure and ground state.", "The crystal's relaxation began in space group I-4 with 13 atoms in the primitive cell, and didn't keep that symmetry.", "The lowest calculated mixture of competing phases rests on the fitted energy of Fe, with which that metal's compounds are usually off by 0.1 eV for each of its atoms, and seldom by over 0.3. Alloys and other metal-rich compounds of Fe are left out in r²SCAN+U, and one of them might lower the mixture."], "on_the_method": {"known_error": "We have no test on magnets or on bands as narrow as its electrons' and holes', whose masses depend strongly on the functional and the U, and whose real carriers often hop as small polarons."}}, "run_times": {"this_property": ["r²SCAN+U single point with band energies, 5 runs (26 atoms, 108 k-points, spin-polarised): from 33 s (bands at 1 k-point) to 3.7 min (bands at 320 k-points) on 16 vCPUs (AMD EPYC), summing to 11 min.", "BoltzTraP2, band interpolation and Boltzmann transport (26 atoms, 8 bands, 234 irreducible k-points): 4 s on 4 vCPUs (AMD EPYC).", "Together these used 2.8 vCPU-hours."]}}